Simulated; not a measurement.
{"formula": "CsCaH3", "space_group": "Pm-3m", "property": "refractive index and optical absorption", "method": {"name": "r²SCAN by independent particles, moved to HSE06's gap, without excitons, local fields, phonons or spin–orbit coupling", "program": "dft", "known_error": "In our tests on 54 crystals with direct gaps over 1.2 eV, it missed the refractive index measured below the gap by 3% on average, while Abbe numbers were about a quarter too high, and absorption near the edge was often only half the measured."}, "notes": ["The remaining notes are on the crystal's structure and ground state.", "The gap in r²SCAN is typically 20 to 30% too narrow, by our tests."], "caution": "The crystal's structure or ground state is in some doubt; see the notes after the results.", "values": {"refractive_index_at_long_wavelengths": 1.75, "electronic_permittivity": 3.08, "refractive_index_at_589_nm": 1.8, "abbe_number": 23, "onset_of_direct_absorption_at_1_per_μm_eV": 4.31, "onset_above_band_gap_eV": 0.0, "onset_of_direct_absorption_at_10_per_μm_eV": 4.74, "direct_absorption_at_589_nm_per_μm": 0, "efficiency_of_an_ideal_solar_cell_0.5_μm_thick_by_direct_absorption_percent": 0.0}, "structure": {"cell": {"a": 4.603}, "sites": [["Cs", "1a", 0, 0, 0], ["Ca", "1b", 0.5, 0.5, 0.5], ["H", "3c", 0, 0.5, 0.5]], "relaxed_in": "r²SCAN", "starting_structure": "a calculated one from the Materials Project"}, "ground_state": {"method": "r²SCAN", "program": "dft", "energy_above_hull_meV_per_atom": 6, "magnetic_order": "none"}, "notes_on_the_results": {"notes": ["Every transition is moved up by 0.66 eV, which makes the least direct gap 4.30 eV, as in HSE06. That is also its band gap.", "The transition across r²SCAN's least direct gap, at M, is allowed: its Kane energy 2|p|²/m is 2.59 eV, as a mean over polarisations. That is summed over the 2 transitions within about 0.03 eV of the lowest.", "Up to 11 eV, the mean ε₂, smoothed, has peaks of 4.1 at 6.3 eV, 6.0 at 7.9 eV and 1.9 at 10.3 eV.", "The onsets share the error of HSE06's gap. In our tests on crystals other than halides to which it gave 4 to 6 eV, HSE06 missed 14 measured band gaps by 0.4 eV on average, nearly always too narrow, and 28 edges of absorption by as much, either way.", "The remaining notes are on the crystal's structure and ground state.", "Learned potentials relaxed some other structures of this formula and put them higher, and DFT didn't calculate them, so one may still be lower."]}, "run_times": {"this_property": ["HSE06 single point with band energies (5 atoms, 54 k-points, bands at 2 k-points): 6 s on 16 vCPUs (AMD EPYC).", "r²SCAN single point with independent-particle optics, 2 runs (5 atoms, 256 k-points): 4 s (1 k-point for the optics, 16 empty bands) and 14 s (25 empty bands) on 4 vCPUs (AMD EPYC).", "Together these used 2.8 vCPU-minutes."]}}